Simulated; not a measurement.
{"formula": "Ra3U4O12", "space_group": "C2/m", "property": "electric field gradients and quadrupole couplings", "method": {"name": "r²SCAN+U (U = 1 eV on uranium)", "program": "dft", "known_error": "In our tests on 74 crystals, none a known magnet or with a U, 83 quadrupole couplings lay typically 10% from the measured ones, but small ones can be far off, and in four salts with nearly degenerate d orbitals Fe's Mössbauer splittings were mostly 1.6 to 3 times too large."}, "notes": ["The gradients are for atoms at rest. Vzz is the tensor's principal value of largest size. A coupling is the size of eQVzz/h, for the isotope's tabulated quadrupole moment Q (Stone, IAEA, INDC(NDS)-0833, 2021). A site's number counts its element's sites in the structure's order.", "Spin–orbit coupling is left out, which can move the gradients at and beside U. In our tests it moved some heavy elements' by next to nothing, and Bi's in Bi₂Se₃ by over half.", "The remaining notes are on the crystal's structure and ground state.", "Nearly all the compounds of Ra from which the hull is built are copies of like elements' compounds, so a missing competing phase is likelier than usual.", "The ground state's moments on uranium are the spins alone, without the orbital moments that spin–orbit coupling brings. The real moments on uranium, and their order, may be quite different, or they may vanish.", "In our tests on UO₂, CeO₂ and CeF₃, the gap in r²SCAN+U was about 1 to 3 eV too narrow (against the measured gaps in Chen and Kaltsoyannis, J. Phys. Chem. C 126, 11426, 2022; Lukens et al., Chemical Science, 2023; and Itoh et al., Journal of Luminescence, 2009).", "With spin–orbit coupling a gap in r²SCAN+U is usually too narrow, so it needn't be nearer the real one than the gap without.", "r²SCAN+U can choose the wrong magnetic order, or give one to a crystal that really has none.", "With a U, an order of the f orbitals can distort a crystal far more than it really does."], "caution": "Some of these results are doubtful; see the notes after them.", "values": {"sites": {"Ra1": {"Vzz_1e21_V_per_m2": 13.2, "asymmetry": 0.25}, "Ra2": {"Vzz_1e21_V_per_m2": 13.4, "asymmetry": 0.1}, "Ra3": {"Vzz_1e21_V_per_m2": 12.0, "asymmetry": 0.56}, "U1": {"Vzz_1e21_V_per_m2": null}, "U2": {"Vzz_1e21_V_per_m2": null}, "O1": {"Vzz_1e21_V_per_m2": 1.21, "asymmetry": 0.64, "Vzz_axis": "at 85° to its shortest bond (to U)", "isotope": "17O", "quadrupole_coupling_size_MHz": 0.748, "highest_NQR_line_MHz": 0.21}, "O2": {"Vzz_1e21_V_per_m2": -0.86, "asymmetry": 0.86, "Vzz_axis": "at 87° to its shortest bond (to U)", "isotope": "17O", "quadrupole_coupling_size_MHz": 0.533, "highest_NQR_line_MHz": 0.144}, "O3": {"Vzz_1e21_V_per_m2": -0.71, "asymmetry": 0.91, "isotope": "17O", "quadrupole_coupling_size_MHz": 0.438, "highest_NQR_line_MHz": 0.118}, "O4": {"Vzz_1e21_V_per_m2": -0.71, "asymmetry": 0.92, "isotope": "17O", "quadrupole_coupling_size_MHz": 0.437, "highest_NQR_line_MHz": 0.117}}}, "structure": {"cell": {"a": 12.416, "b": 8.818, "c": 8.848, "beta": 134.55}, "sites": [["Ra", "2a", 0, 0, 0], ["Ra", "2b", 0, 0.5, 0], ["Ra", "2c", 0, 0, 0.5], ["U", "4e", 0.25, 0.25, 0], ["U", "4f", 0.25, 0.25, 0.5], ["O", "4i", 0.2369, 0, 0.4972], ["O", "4i", 0.2418, 0, 0.9862], ["O", "8j", 0.0078, 0.2404, 0.7698], ["O", "8j", 0.2405, 0.2622, 0.2329]], "relaxed_in": "r²SCAN+U (U = 1 eV on uranium)", "starting_structure": "a guess, made by putting other elements into another crystal's structure, with its cell estimated from like compounds, by learned potentials and a fit to DFT's volumes"}, "ground_state": {"method": "r²SCAN+U", "program": "dft", "energy_above_hull_meV_per_atom": 38, "magnetic_order": "antiferromagnetic"}, "notes_on_the_results": {"notes": ["In 10²¹ V/m², Vzz comes out as +29.4 (asymmetry 0.23) at U1 and +22.1 (asymmetry 0.68) at U2. That isn't given as a value, since the f shell may be partly filled, and this calculation can't be relied on for which of its orbitals are filled.", "By Löwdin's projections, O1's p orbital along the axis of Vzz holds 1.63 electrons, and the two across it 1.61 each on average; O2's p orbital along the axis of Vzz holds 1.65 electrons, and the two across it 1.59 each on average; O3's p orbital along the axis of Vzz holds 1.65 electrons, and the two across it 1.59 each on average. These counts move charge from anions to cations, so they compare only between sites with like neighbours, and to about 0.03 electron. In our tests an imbalance of under 0.2 electron followed the gradient poorly.", "We haven't compared a gradient at Ra1, Ra2 and Ra3 with measurement, so the known error doesn't cover it.", "The gradients are those of the magnetic state, whose order, uneven filling of the orbitals or slight distortion can give a site a gradient or an asymmetry that the structure's symmetry forbids. Where it makes a site's atoms differ, the largest is given. Vzz runs from −0.71 to −0.61 at O3, from −0.71 to −0.62 at O4 and from +26.3 to +29.4 at U1. An NQR line leaves out the hyperfine field of that order, which would split it.", "Where the asymmetry is near 1, Vzz's sign and axis say little.", "The remaining notes are on the crystal's structure and ground state.", "The crystal's structure is within 0.1 Å of space group Fmmm.", "The crystal's relaxation began in space group Im-3 with 19 atoms in the primitive cell, and didn't keep that symmetry.", "The electrons with a U may settle in several states, and this is the lowest that a search found in this cell.", "The ground state's band edges weren't searched for again with spin–orbit coupling, so its gap with that may be too wide."]}, "run_times": {"this_property": ["r²SCAN+U single point with electric field gradients (38 atoms, 75 k-points, spin-polarised): 9.2 min on 16 vCPUs (Intel Xeon).", "r²SCAN+U single point (38 atoms, 75 k-points, spin-polarised): 13 min on 16 vCPUs (Intel Xeon).", "Together these used 6.0 vCPU-hours."]}}